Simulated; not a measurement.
{"formula": "FeCoPt3", "space_group": "P2_1/m", "property": "relaxed structure and formation energy", "method": {"name": "r²SCAN", "program": "our DFT code", "known_error": "On magnetic metals in our tests, it missed measured formation enthalpies by 0.08 eV per atom and volumes by 2% on average. Its competing phases and elements may have used any of our builds. Put on one zero, their energies agreed within 0.13 meV per atom in nine of ten, but about one magnetic run in fifty ended in another state."}, "notes": ["A learned potential took the relaxation's first steps, and DFT finished it. No distortion of lower symmetry was looked for, except any that an order of spins or orbitals brings, so the crystal may be unstable against one.", "The values with spin–orbit coupling rest on a further run, with no atom moved and the spins started along c. All the others leave it out. In our tests on six compounds, our DFT code and VASP differed by 0.01 eV per atom on average in the coupling's effect on the formation energy.", "The hull is built from a list of measured and predicted phases of these elements, in the same method. Most of those were relaxed by a learned potential and then loosely by DFT, which in a few left the potential's cell as it was.", "In our tests the cohesive energies of 22 transition metals missed by 0.4 eV per atom on average, and a compound carries its elements' errors in proportion.", "The states at the Fermi level are averaged over about 0.1 eV.", "A label such as Pt1 counts that element's sites, in the structure's order.", "The formation energy is relative to ferromagnetic bcc Fe, ferromagnetic fcc Co (lower in r²SCAN than its usual form) and fcc Pt.", "Our list of phases has no other structure of this formula, so none was compared.", "r²SCAN puts the magnetic metals Cr, Fe and Co too low in energy beside many of their compounds, so one that has been made can seem unstable, most of all where that element is among its competing phases. In our tests, the formation energies of CoSb, Co₂P, Zr₂Co, HfCo₂, FeGe, FeSi and Cr₃Si lay about 0.1 to 0.2 eV per atom above measured ones, but those of Pt's alloys with Cr or Fe (CrPt₃, FePt, FePt₃ and Fe₃Pt) lay about as far below.", "r²SCAN can give a metal moments that are too large, or that the real one lacks, and can choose the wrong order."], "values": {"formation_energy_eV_per_atom": -0.219, "energy_above_hull_meV_per_atom": 53, "cohesive_energy_eV_per_atom": 5.51, "band_gap_eV": 0.0, "states_at_fermi_level_per_eV_per_atom": 0.41, "unenhanced_sommerfeld_coefficient_mJ_per_K2_per_mol_of_atoms": 0.96, "density_g_per_cm3": 16.62, "volume_Å3_per_atom": 13.99, "magnetic_order": "ferromagnetic", "kind_of_order_is_decided_in_this_method": true, "net_moment_μB_per_formula_unit": 6.4, "formation_energy_with_spin_orbit_eV_per_atom": -0.205, "band_gap_with_spin_orbit_eV": 0.0, "states_at_fermi_level_with_spin_orbit_per_eV_per_atom": 0.41, "dimensions_of_bonding": 3, "is_polar": false, "nearest_neighbours_Å": {"Co–Pt": 2.59, "Fe–Pt": 2.66}, "neighbours": {"Fe": "10 Pt at 2.66 to 2.81 Å and 2 Co at 2.67 and 2.77 Å [anticuboctahedron]", "Co": "8 Pt at 2.59 to 2.78 Å, 2 Co at 2.64 Å and 2 Fe at 2.67 and 2.77 Å [anticuboctahedron]", "Pt1": "4 Co (1 at 2.59, 2 at 2.69 and 1 at 2.78 Å), 3 Fe (1 at 2.66 and 2 at 2.73 Å) and 5 Pt at 2.68 to 2.84 Å [anticuboctahedron]", "Pt2": "3 Co (1 at 2.61 and 2 at 2.66 Å), 3 Fe (2 at 2.67 and 1 at 2.81 Å) and 6 Pt at 2.68 to 2.85 Å [anticuboctahedron]", "Pt3": "1 Co at 2.65 Å, 4 Fe (1 at 2.67, 1 at 2.69 and 2 at 2.74 Å) and 7 Pt at 2.71 to 2.85 Å [anticuboctahedron]"}, "shortest_distances_of_other_pairs_Å": {"Fe–Fe": 3.86}, "lowest_mixture_of_other_formulas": [{"formula": "FeCoPt2", "space_group": "P4/mmm", "share_of_atoms": 0.4, "formation_energy_eV_per_atom": -0.293, "structure_is_from": "OQMD"}, {"formula": "Fe2CoPt6", "space_group": "Fmmm", "share_of_atoms": 0.3, "formation_energy_eV_per_atom": -0.289, "structure_is_from": "Alexandria"}, {"formula": "FeCo2Pt6", "space_group": "Fmmm", "share_of_atoms": 0.3, "formation_energy_eV_per_atom": -0.228, "structure_is_by_analogy": true}], "energy_above_that_mixture_meV_per_atom": 53}, "structure": {"cell": {"a": 4.702, "b": 4.388, "c": 7.164, "beta": 108.86}, "sites": [["Fe", "2e", 0.2306, 0.25, 0.2978], ["Co", "2e", 0.6194, 0.25, 0.0966], ["Pt", "2e", 0.0492, 0.25, 0.9059], ["Pt", "2e", 0.4489, 0.25, 0.7117], ["Pt", "2e", 0.8259, 0.25, 0.4873]], "relaxed_in": "r²SCAN", "before_relaxation": {"source": "a calculated one from the Alexandria database", "space_group": "P2_1/m", "cell": {"a": 4.74, "b": 4.415, "c": 7.205, "beta": 109.18}, "sites": [["Fe", "2e", 0.2303, 0.25, 0.2982], ["Co", "2e", 0.625, 0.25, 0.0978], ["Pt", "2e", 0.0515, 0.25, 0.9071], ["Pt", "2e", 0.4492, 0.25, 0.7114], ["Pt", "2e", 0.8253, 0.25, 0.4876]]}}, "run_times": {"relaxation_and_ground_state": ["The learned potential PET-OMat, first guess at the structure, which DFT may not use (10 atoms): 9 s on 4 vCPUs (Intel Xeon).", "Our DFT code, r²SCAN single point, 2 runs (10 atoms): 17 s (72 k-points, spin-polarised) and 20 s (324 k-points, light settings) on 4 vCPUs (AMD EPYC).", "Our DFT code, r²SCAN single point, 31 runs (spin-polarised): from 10 s (10 atoms, 350 k-points, light settings) to 1.9 min (20 atoms, 162 k-points, light settings) on 16 vCPUs, summing to 16 min.", "Our DFT code, r²SCAN relaxation, 4 runs (spin-polarised): from 27 s (10 atoms, 640 k-points, 4 steps) to 3.4 min (20 atoms, 140 k-points, 18 steps) on 16 vCPUs, summing to 5.0 min.", "Our DFT code, r²SCAN single point with band energies (10 atoms, 640 k-points, bands at 415 k-points, spin-polarised): 57 s on 16 vCPUs (Intel Xeon).", "Our DFT code, r²SCAN single point with density of states (10 atoms, 150 k-points, 1,200-point k-mesh for the density of states, spin-polarised): 16 s on 16 vCPUs (AMD EPYC).", "Our DFT code, r²SCAN+SOC single point with density of states (10 atoms, 150 k-points, 1,200-point k-mesh for the density of states): 1.8 min on 16 vCPUs (Intel Xeon).", "Together these used 6.5 vCPU-hours."]}}